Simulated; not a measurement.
{"fragment": "CH3CHCH2", "formula": "C3H6", "covered_by": "Si*, 24 in the cell, or 15.3 a nm²", "face": "IrSi(011)", "about": "Part of a network of reactions for the thermal atomic layer deposition of IrSi on itself. The slab was cut from the crystal at rev-vdW-DF2's lattice (a = 5.556, b = 3.295, c = 6.265 Å), and is 7.4 Å thick, with its lowest 50% of atoms held and Si outermost. In rev-vdW-DF2 it had the lowest surface energy, by only 1 to 3%, of 38 endings of 9 low-index faces that aren't polar, each in its smallest cell, at chemical potentials midway between those of the film's equilibria with its two neighbouring solids. In rev-vdW-DF2's tests of this slab with Cl, CO and an adatom, a finer k-mesh than the energies' moved an energy of adsorption by up to 0.03 eV (1.6%), and more held layers by 0.07 eV (4.1%), where the percentages are of those energies' mean size.", "method": "Plane-wave PAW DFT in our DFT code. rev-vdW-DF2 made the structures and vibrations, from starts that learned potentials proposed, and r²SCAN+rVV10, optB88-vdW and RPBE are single points on those structures. optB88-vdW is close kin to rev-vdW-DF2, so their agreement shows little. RPBE has no dispersion, so it binds large fragments too weakly, to the slab and to each other. A star marks what is adsorbed. Energies are electronic, with no zero-point energy unless they say so. PET-MAD ran with D3 dispersion. The slab is Ir48Si48, with its lowest 48 atoms held, in a cell of 1.57 nm² by 27.5 Å, with a dipole correction. Its k-mesh is 2×2 shifted for structures and 2×2 shifted for energies, which are extrapolated from a Gaussian smearing of 0.2 eV. Each energy had a search for lower electronic states. rev-vdW-DF2's also tested for a magnet, and the other methods have spin only where it found one. In a bond or a structure the slab's atoms are marked (s) and the layer's (l), and z is from the slab's highest atom under the layer alone. Atoms count as bonded within 1.22 times the sum of their covalent radii plus 0.1 Å, and hollows of different stacking aren't told apart. Wavenumbers are with the slab held still, so by the reduced mass the stretch of a bond to one of its atoms is too low, by up to about half where that atom is much the lighter. The layer is held still too, so the stretch of a heavy atom's bond to one of its light atoms can be several times too low. The layer serves as the surface. Its atoms stay near their places in the lowest arrangement found in which all touch the slab, and none of the slab's moves by over about 1.8 Å. Each energy is taken against that layer alone. Whatever the equation names is added to the whole layer. Whether such a layer would form, or last at a process's temperature, isn't tested here.", "the_layer_alone_in_rev-vdW-DF2": {"copies_by_their_bonds": {"Si to 2 Ir and 1 Si": 7, "Si to 1 Si": 7, "Si to 1 Ir and 1 Si": 6, "Si to 1 Ir and 2 Si": 3, "Si to 2 Ir": 1}, "contacts_of_bonding_length_between_copies": {"Si–Si": 36}}, "known_errors": ["Against 9 binding energies of H, O and small molecules on Ru, Rh and Ir, derived from measurements, the mean absolute error was 0.33 eV (29% of the mean size) in rev-vdW-DF2, 0.49 (43%) in r²SCAN+rVV10, 0.33 (29%) in optB88-vdW and 0.29 (25%) in RPBE. In rev-vdW-DF2, all of them were too strong. RPBE's error is mostly that of NH₃ and two alkanes, which it binds too weakly or not at all. In rev-vdW-DF2, 7 differences between them of over 0.2 eV (0.61 on average) were 25% off, and 100% had the right sign. So rev-vdW-DF2 missed our pass mark (0.2 eV and 25%, with differences under 50% off and 85% right in sign). Trends between faces are barely tested. No measured case had a halogen, a precursor or a large ligand, or was on Mo or a compound.", "That check is of clean faces. Among spectators only two values were checked, water's binding among O on Ru and CO's barrier to burning among O on Rh (with 0.44 of a layer, against the measured 0.5), and the mean absolute error was 0.18 eV (20% of the mean size) in rev-vdW-DF2, 0.33 (37%) in r²SCAN+rVV10, 0.18 (21%) in optB88-vdW and 0.27 (30%) in RPBE. These are too few for a pass.", "A lower arrangement may exist. A fragment that is no step's reactant has seldom had such a start.", "Of 161 random states and tops on covered faces, a search twice as long from another seed found one lower by over 0.1 eV for 29 (18%), by 1.12 eV at most, and only a higher one for 25. It found one for 1 of the 2 that had none.", "In 14 random cases with no spin in the narrower cells, VASP's r²SCAN+rVV10 gave the saddles' heights over their two ends within 0.008 eV of this program's on average (1.0% of their mean size), and 0.04 eV at worst."], "search": "The learned potential PET-MAD relaxed 112 starts, and then 64 changes to the lowest. Another learned potential relaxed the lowest again, with more starts. DFT relaxed 4 of the proposed structures.", "reaction": "CH3CHCH2(g) → CH3CHCH2*", "its_energy_eV": {"covered": {"rev-vdW-DF2": -1.79, "r²SCAN+rVV10": -1.98, "optB88-vdW": -1.85, "RPBE": -1.02, "range": "0.96 eV, 58% of their mean size (0.19 eV without RPBE)", "signs": "agree"}, "clean": {"rev-vdW-DF2": -1.16, "r²SCAN+rVV10": -1.44, "optB88-vdW": -1.09, "RPBE": -0.24}}, "rise_from_the_clean_face_eV": {"rev-vdW-DF2": -0.63, "r²SCAN+rVV10": -0.54, "optB88-vdW": -0.75, "RPBE": -0.77, "range": "0.23 eV, 34% of their mean size (0.21 eV without RPBE)", "signs": "agree"}, "in_rev-vdW-DF2": {"bonded": "C to 1 Si (×2)", "bonded_on_the_clean_face": "C to 1 Si; C to 1 Ir", "bonds_to_the_slab_Å": {"C1–Si(l)": [1.9], "C4–Si(l)": [1.94]}, "own_bonds_Å": {"C1–H2": 1.1, "C1–H3": 1.1, "C1–C4": 1.55, "C4–H5": 1.1, "C4–C6": 1.53, "C6–H7": 1.1, "C6–H8": 1.1, "C6–H9": 1.1}, "bader_charge_e": -1.21, "bader_charges_e": {"C1": -0.66, "H2": 0.02, "H3": 0.01, "C4": -0.6, "H5": 0.01, "C6": 0.02, "H7": -0.01, "H8": 0.0, "H9": -0.0}, "work_function_eV": {"the_layer_alone": 4.74, "with_it": 4.45}, "structure_Å": "C1 0.00 0.00 4.29; H2 0.74 0.15 5.10; H3 -0.92 0.53 4.59; C4 -0.28 -1.51 4.06; H5 -1.21 -1.80 4.59; C6 0.88 -2.38 4.58; H7 1.83 -2.12 4.08; H8 1.01 -2.22 5.66; H9 0.70 -3.45 4.41; Si(l) 0.58 0.72 2.63; Si(l) -0.60 -1.90 2.19"}, "doubts": ["Some of these results are doubtful; see the notes after them."], "notes_on_the_results": {"doubts": ["CH3CHCH2* moves an atom of the slab or the layer by 0.87 Å, so it doesn't simply lie on the face as that was cut.", "The layer itself may not last. In rev-vdW-DF2 a structure of it in which a copy rose out of contact with the slab lay 0.23 eV lower, and was set aside."]}, "run_times": ["a search for a fragment's layers with the learned potential PET-MAD (132 atoms): 5,184 s on 16 vCPUs (AMD EPYC).", "anneals by molecular dynamics, and relaxations with a learned potential, and not DFT (120 atoms): 86 s on one shared H100.", "relaxations with a learned potential, and not DFT, 2 runs (120 to 129 atoms): 2 to 21 s each on one shared H100.", "rev-vdW-DF2 relaxation of a slab in our DFT code, 9 runs (120 to 129 atoms): 141 to 601 s each on 16 vCPUs (AMD EPYC, Intel Xeon).", "rev-vdW-DF2 single point on a slab in our DFT code, with a search for lower electronic states, 4 runs (120 to 129 atoms): 59 to 556 s each on 16 vCPUs (AMD EPYC, Intel Xeon).", "a search for a fragment's poses with the learned potential PET-MAD (129 atoms): 792 s on 16 vCPUs (AMD EPYC).", "r²SCAN+rVV10 single point on a slab in our DFT code, with a search for lower electronic states, 2 runs (120 to 129 atoms): 219 to 273 s each on 16 vCPUs (AMD EPYC, Intel Xeon).", "optB88-vdW single point on a slab in our DFT code, with a search for lower electronic states, 2 runs (120 to 129 atoms): 71 to 109 s each on 16 vCPUs (Intel Xeon).", "RPBE single point on a slab in our DFT code, with a search for lower electronic states, 2 runs (120 to 129 atoms): 53 to 157 s each on 16 vCPUs (AMD EPYC, Intel Xeon).", "rev-vdW-DF2 force constants of an adsorbate by finite differences in our DFT code, 2 runs (129 atoms): 620 to 1,707 s each on 16 vCPUs (AMD EPYC, Intel Xeon)."]}